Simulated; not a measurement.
{"formula": "PbBeSiO4", "space_group": "Cm", "property": "effective masses", "method": {"name": "r²SCAN without spin–orbit coupling or phonons, as the bare bands' conductivity masses, averaged over each edge's carriers at 300 K", "program": "The DFT code and BoltzTraP2 26.3.1", "known_error": "Without spin–orbit coupling, masses in compounds of Tl, Pb, Bi, Po or At can be far off, and in our tests on two lead chalcogenides were about four times the measured ones or more."}, "notes": ["A carrier's mass is the harmonic mean over directions.", "The distance to the next band is the least at one k-point, among the states within 0.1 eV of the edge.", "Spin–orbit coupling on its heavy atoms can change the masses markedly.", "Coordinates of k are in the reciprocal axes of the conventional cell.", "The remaining notes are on the crystal's structure and ground state.", "The gap in r²SCAN is typically 20 to 30% too narrow, by our tests.", "With spin–orbit coupling a gap in r²SCAN is usually too narrow, so it needn't be nearer the real one than the gap without."], "caution": "The crystal's structure or ground state is in some doubt; see the notes after the results.", "structure": {"cell": {"a": 8.51, "b": 5.195, "c": 4.833, "beta": 123.51}, "sites": [["Pb", "2a", 0, 0, 0], ["Be", "2a", 0.2539, 0, 0.73], ["Si", "2a", 0.501, 0, 0.4768], ["O", "2a", 0.3035, 0, 0.1064], ["O", "2a", 0.4515, 0, 0.7567], ["O", "4b", 0.1215, 0.2442, 0.5128]], "relaxed_in": "r²SCAN", "starting_structure": "a calculated one, made by putting other elements into a structure from the Materials Project or the Crystallography Open Database and relaxing it with the learned potential PET-OMat"}, "values": {"electron_mass_mₑ": 1.5, "electron_masses_by_direction_mₑ": {"along b": 0.89, "at 5° from the normal to the ab plane": 1.5, "at 5° from a": 4.7}, "electron_density_of_states_mass_mₑ": 2.0, "effective_density_of_conduction_states_at_300_K_per_cm3": 7.2e+19, "conduction_bottom_at": "zone-boundary point k = (1, 0, −0.5)", "distance_to_the_next_conduction_band_eV": 1.99, "hole_mass_mₑ": 1.6, "hole_masses_by_direction_mₑ": {"along b": 0.75, "at 11° from the normal to the ab plane": 2.5, "at 11° from a": 11}, "hole_density_of_states_mass_mₑ": 7.2, "effective_density_of_valence_states_at_300_K_per_cm3": 4.8e+20, "valence_top_at": "zone-boundary point k = (0.5, 0.5, 0)", "distance_to_the_next_valence_band_eV": 0.6}, "ground_state": {"method": "r²SCAN", "program": "dft", "energy_above_hull_meV_per_atom": 15, "magnetic_order": "none"}, "notes_on_the_results": {"notes": ["The remaining notes are on the crystal's structure and ground state.", "The crystal lies 15 meV per atom above another structure of this formula, one from our own calculations in space group Cc."]}, "run_times": {"this_property": ["r²SCAN single point with band energies, 6 runs (7 atoms, 105 k-points): from 5 s (bands at 1 k-point) to 23 s (bands at 320 k-points) on 4 vCPUs (Intel Xeon), summing to 1.7 min.", "BoltzTraP2, band interpolation and Boltzmann transport (7 atoms, 3 bands, 700 irreducible k-points): 12 s on 4 vCPUs (AMD EPYC).", "Together these used 7.7 vCPU-minutes."]}}